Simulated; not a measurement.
{"formula": "Y4ZnSi3", "space_group": "Pmm2", "property": "plasma frequency and Fermi velocity", "method": {"name": "r²SCAN", "program": "The DFT code and BoltzTraP2 26.3.1", "known_error": "In our tests on 28 metals, its plasma frequencies missed the measured ones by 13% in the median and were mostly too high, most of all in the magnets Fe and FeSn, at 1.7 and 2.6 times the measured."}, "notes": ["BoltzTraP2 interpolated the bands from 210 irreducible k-points. The sums over the Fermi surface are at 300 K, without spin–orbit coupling. The plasma frequency is Drude's, unscreened. All electrons are taken to have one mean free path λ, which isn't calculated. Correlations that make electrons heavier are left out.", "These are the figures of the magnetic order that is given, and can change much with that order."], "caution": "The crystal's structure or ground state is in some doubt; see the notes after the results.", "structure": {"cell": {"a": 3.931, "b": 4.244, "c": 10.71}, "sites": [["Y", "1a", 0, 0, 0], ["Y", "1b", 0, 0.5, 0.4941], ["Y", "1c", 0.5, 0, 0.2775], ["Y", "1d", 0.5, 0.5, 0.78], ["Zn", "1a", 0, 0, 0.7061], ["Si", "1b", 0, 0.5, 0.2135], ["Si", "1c", 0.5, 0, 0.5625], ["Si", "1d", 0.5, 0.5, 0.0659]], "relaxed_in": "r²SCAN", "starting_structure": "a calculated one from the Alexandria database"}, "values": {"plasma_frequency_eV": 2.62, "rms_fermi_velocity_1e5_m_per_s": 3.53, "resistivity_times_mean_free_path_1e-16_ohm_m2": 27.1, "lowest_plasma_frequency_eV": 1.69, "highest_plasma_frequency_eV": 3.75, "resistivity_times_mean_free_path_along_best_axis_1e-16_ohm_m2": 13.5, "resistivity_times_mean_free_path_along_worst_axis_1e-16_ohm_m2": 68.2, "spin_polarisation_of_current_percent": 54}, "ground_state": {"method": "r²SCAN", "program": "dft", "energy_above_hull_meV_per_atom": 5, "magnetic_order": "ferromagnetic", "kind_of_order_is_decided_in_this_method": false}, "notes_on_the_results": {"notes": ["The plasma frequency is 3.75 eV along a, 1.92 along b and 1.69 along c, with a root mean square of 2.62.", "The resistivity times λ is 13.5 × 10⁻¹⁶ Ω m² along a, 45.8 along b and 68.2 along c, with a harmonic mean of 27.1.", "The mean plasma frequency is 2.30 eV for the majority spin and 1.26 eV for the minority spin, which add in squares. In these sums the two spins have 0.28 and 0.19 states per eV and atom, with root-mean-square velocities of 4.03 and 2.67 × 10⁵ m/s. With one relaxation time, the current's spin polarisation is 54%, in favour of the majority spin.", "The remaining notes are on the crystal's structure and ground state.", "The magnetic order is undecided, since a rougher run with opposed spins, which are slight within the atomic spheres, ended near or below parallel spins and wasn't followed up. DFT often gives a metal weak moments that the real one lacks, so this one's may not be real."]}, "run_times": {"this_property": ["r²SCAN single point with band energies, 3 runs (8 atoms, 528 k-points, spin-polarised): from 37 s (bands at 210 k-points) to 44 s (bands at 320 k-points) on 16 vCPUs (AMD EPYC), summing to 2.0 min.", "BoltzTraP2, band interpolation and Boltzmann transport, 2 runs (8 atoms, 12 bands): 4 s (90 irreducible k-points) and 4 s (210 irreducible k-points) on 4 vCPUs (AMD EPYC).", "Together these used 33 vCPU-minutes."]}}